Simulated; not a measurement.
{"formula": "CaNiGe", "space_group": "I4_1md", "property": "optical response and colour of a metal", "method": {"name": "r²SCAN", "program": "dft", "known_error": "In our tests on 21 metals, its reflectance near 633 nm missed the measured one by 4 percentage points in the median, but by 19 to 28 in copper, TiN and AuAl₂, and in an earlier test by 38 in VN."}, "notes": ["The spectrum is that of independent particles, without local fields or spin–orbit coupling. The free electrons' damping isn't calculated, but taken as 0.1 eV. The transitions between bands are smeared by 0.1 eV, and their lifetimes, which would smooth peaks and dips, are left out.", "The lowest plasmon is taken as the first energy at which ε₁ rises through zero with an ε₂ under 2, or under 5 if that zero is sharp. The strongest peak of energy loss can lie far higher. Over 8 eV ε₁ often grazes zero, so the plasmon can be many eV wide, and another zero could have counted. Its energy hasn't been tested against measurement."], "caution": "The crystal's structure or ground state is in some doubt; see the notes after the results.", "values": {"unscreened_plasma_energy_of_free_electrons_eV": 3.04, "least_unscreened_plasma_energy_over_polarisations_eV": 2.93, "polarisation_of_plasmon_and_onset": "none, as they are those of the mean ε", "lowest_plasmon_eV": 13.54, "interband_onset_eV": null, "reflectance_percent": {"450 nm": 50, "550 nm": 55, "633 nm": 55, "650 nm": 54}, "permittivity_at_633_nm": {"ε1": -5.3, "ε2": 12}, "interband_ε2": {"0.5 eV": 63, "0.75 eV": 52, "1 eV": 37, "1.25 eV": 24, "1.5 eV": 17, "2 eV": 11, "3 eV": 6.9, "5 eV": 5.1}, "plasmonic_quality_−ε1/ε2_at_633_nm": 0.45, "colour_CIELAB": {"L*": 79, "a*": -3, "b*": 3, "C*": 4}, "sunlight_absorbed_by_an_opaque_piece_percent": 43, "daylight_through_a_10_nm_film_percent": 32, "width_of_hyperbolic_range_eV": 0.0, "absorption_of_a_small_sphere_in_water_um2_per_um3": {"400 to 700 nm": 23, "700 to 1350 nm": 7.3}, "mean_interband_ε2_from_800_to_2500_nm": 38}, "structure": {"cell": {"a": 4.217, "c": 13.262}, "sites": [["Ca", "4a", 0, 0, 0], ["Ni", "4a", 0, 0, 0.4074], ["Ge", "4a", 0, 0, 0.5813]], "relaxed_in": "r²SCAN", "starting_structure": "a calculated one from the Alexandria database"}, "ground_state": {"method": "r²SCAN", "program": "dft", "energy_above_hull_meV_per_atom": 48, "magnetic_order": "none"}, "notes_on_the_results": {"notes": ["A reflectance is a flat surface's at normal incidence, and the colour is that of its mirror reflection in daylight. They and ε are means over polarisations. The film is free-standing, and the sunlight is AM1.5G. The sphere is far smaller than the wavelength, and a value for a range is a mean over photon energy.", "The crystal is so anisotropic that the film is calculated from the whole tensor of ε, and not from its mean. The film's value is the daylight that passes through flat grains which are much wider than the wavelength, averaged over all their orientations, for unpolarised light that falls face on. A single crystal 10 nm thick would pass 30 to 36%, depending on its orientation. A film whose grains are far smaller than its thickness would pass 33%, by Bruggeman's effective medium. We haven't tested either model of the grains against a measured film, and grains of a size between them can give a value outside both.", "The free electrons' plasma energy is 3.04 eV (2.9 across c and 3.2 along c). The mean ε₁ first rises through zero at 3.61 eV, but with an ε₂ of 4.1 that is too damped to count as a plasmon. With such a loss a zero counts only if its width is under a fifth of its energy, and this one's width is 0.73 eV. The lowest zero that is sharp, or has little loss, is the plasmon at 13.54 eV.", "Up to 8 eV, the mean ε₂ of the transitions between bands has local peaks of 6.0 at 4.0 eV and 5.1 at 7.4 eV. It is already over 1 at 0.3 eV, the lowest energy that is looked at, so no onset is given. A clear window, in which it stays under 1 just above the plasmon, is looked for only where the plasmon lies under 5 eV.", "At 633 nm, by axis, ε is 3.3 + 12i across c and −23 + 12i along c. Depending on the polarisation, it reflects 40% across c and 83% along c, a contrast of 43 points.", "Between 0.5 and 5 eV, a small sphere of it in water absorbs with its most prominent peak at 3.24 eV, where its cross-section for each volume is 59 μm² per μm³ and ε is −3.6 + 4.9i for the polarisation that absorbs most. The sphere's plasmon needs ε₁ near −3.5 and a small ε₂.", "From 3.45 eV to 5.30 eV, ε₁ is negative for one polarisation and positive for another, and that is the widest of several such stretches. But to count as hyperbolic it has to be larger in size than ε₂ in both, and no such range is 0.05 eV wide. Within that stretch it comes nearest at 3.67 eV, where ε is 2.4 + 3.9i across c and −2.7 + 4.7i along c.", "The remaining notes are on the crystal's structure and ground state.", "The crystal lies 48 meV per atom above another structure of this formula, one from Alexandria in space group P2_1/c.", "Another structure of this formula, one from the Materials Project in space group P4/nmm, lies 26 meV per atom below the crystal."]}, "run_times": {"this_property": ["r²SCAN single point with independent-particle optics (6 atoms, 512 k-points, 99 bands, k·p interpolation between the k-points): 39 s on 4 vCPUs (AMD EPYC)."]}}